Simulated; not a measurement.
{"formula": "ZrTi2Ni3PdAs4", "space_group": "Pm", "property": "electric field gradients and quadrupole couplings", "method": {"name": "r²SCAN", "program": "our DFT code", "known_error": "In our tests on 74 crystals, 83 quadrupole couplings of various elements lay typically 10% from the measured ones, and within 25% four times in five, though small ones can be far off."}, "notes": ["The gradients are for atoms at rest. Vzz is the tensor's principal value of largest size. A coupling is the size of eQVzz/h, for the isotope's tabulated quadrupole moment Q (Stone, IAEA, INDC(NDS)-0833, 2021). A site's number counts its element's sites in the structure's order."], "caution": "Some of these results are doubtful; see the notes after them.", "structure": {"cell": {"a": 6.279, "b": 3.776, "c": 7.197, "beta": 90.84}, "sites": [["Zr", "1a", 0, 0, 0], ["Ti", "1b", 0.0677, 0.5, 0.6201], ["Ti", "1b", 0.5585, 0.5, 0.4876], ["Ni", "1a", 0.9011, 0, 0.3689], ["Ni", "1b", 0.1519, 0.5, 0.2589], ["Ni", "1b", 0.6805, 0.5, 0.8669], ["Pd", "1a", 0.3875, 0, 0.748], ["As", "1a", 0.2845, 0, 0.4078], ["As", "1a", 0.7822, 0, 0.674], ["As", "1b", 0.3025, 0.5, 0.9537], ["As", "1b", 0.7612, 0.5, 0.1924]], "relaxed_in": "r²SCAN", "starting_structure": "a calculated one from the Open Quantum Materials Database"}, "values": {"sites": {"Zr": {"Vzz_1e21_V_per_m2": 5.12, "asymmetry": 0.96, "isotope": "91Zr", "quadrupole_coupling_size_MHz": 21.8, "highest_NQR_line_MHz": 5.8}, "Ti1": {"Vzz_1e21_V_per_m2": -2.1, "asymmetry": 0.01, "isotope": "49Ti", "quadrupole_coupling_size_MHz": 12.6, "highest_NQR_line_MHz": 2.69}, "Ti2": {"Vzz_1e21_V_per_m2": -2.59, "asymmetry": 0.4, "isotope": "49Ti", "quadrupole_coupling_size_MHz": 15.5, "highest_NQR_line_MHz": 3.26}, "Ni1": {"Vzz_1e21_V_per_m2": 2.91, "asymmetry": 0.12, "isotope": "61Ni", "quadrupole_coupling_size_MHz": 11.4, "highest_NQR_line_MHz": 5.71}, "Ni2": {"Vzz_1e21_V_per_m2": 1.2, "asymmetry": 0.59, "isotope": "61Ni", "quadrupole_coupling_size_MHz": 4.72, "highest_NQR_line_MHz": 2.49}, "Ni3": {"Vzz_1e21_V_per_m2": 0.93, "asymmetry": 0.4, "isotope": "61Ni", "quadrupole_coupling_size_MHz": 3.65, "highest_NQR_line_MHz": 1.87}, "Pd": {"Vzz_1e21_V_per_m2": null}, "As1": {"Vzz_1e21_V_per_m2": 10.1, "asymmetry": 0.24, "Vzz_axis": "towards a neighbouring Pd", "isotope": "75As", "quadrupole_coupling_size_MHz": 76.2, "highest_NQR_line_MHz": 38.4}, "As2": {"Vzz_1e21_V_per_m2": -4.31, "asymmetry": 0.87, "Vzz_axis": "at 56° to its shortest bond (to Ni)", "isotope": "75As", "quadrupole_coupling_size_MHz": 32.4, "highest_NQR_line_MHz": 18.2}, "As3": {"Vzz_1e21_V_per_m2": 4.5, "asymmetry": 0.61, "Vzz_axis": "at 46° to its shortest bond (to Ni)", "isotope": "75As", "quadrupole_coupling_size_MHz": 33.9, "highest_NQR_line_MHz": 17.9}, "As4": {"Vzz_1e21_V_per_m2": -12.9, "asymmetry": 0.95, "Vzz_axis": "towards a neighbouring Ti", "isotope": "75As", "quadrupole_coupling_size_MHz": 97.2, "highest_NQR_line_MHz": 55.5}}}, "ground_state": {"method": "r²SCAN", "program": "our DFT code", "energy_above_hull_meV_per_atom": 32, "magnetic_order": "none"}, "notes_on_the_results": {"notes": ["In 10²¹ V/m², Vzz comes out as +2.52 (asymmetry 0.19) at Pd. That isn't given as a value, since it's what is left of large parts that cancel, on which our codes have disagreed.", "By Löwdin's projections, As1's p orbital along the axis of Vzz holds 1.24 electrons, and the two across it 1.34 each on average; As3's p orbital along the axis of Vzz holds 1.27 electrons, and the two across it 1.30 each on average; As4's p orbital along the axis of Vzz holds 1.36 electrons, and the two across it 1.25 each on average. These counts move charge from anions to cations, so they compare only between sites with like neighbours, and to about 0.03 electron. In our tests an imbalance of under 0.2 electron followed the gradient poorly.", "The gradient at Ni1, Ni2 and Ni3 is less sure than the known error says. In our repeats of gradients over 0.3 × 10²¹ V/m² that passed our other checks, our DFT code's and VASP's sizes differed by over a quarter at 17 of 48 sites of Ni and 12 of 44 of Ir, against 4% of all others.", "At Zr, Ti1, Ti2, Ni1, Ni2 and Ni3, a coarser mesh of k-points may change the gradient by up to a quarter, or by 0.04 × 10²¹ V/m² where it is small.", "Where the asymmetry is near 1, Vzz's sign and axis say little."]}, "run_times": {"this_property": ["Our DFT code, r²SCAN single point with electric field gradients, 2 runs (11 atoms): 36 s (512 k-points) and 82 s (1,080 k-points) on 16 vCPUs (Intel Xeon).", "Our DFT code, r²SCAN single point (11 atoms, 512 k-points): 68 s on 16 vCPUs (Intel Xeon).", "Together these used 50 vCPU-minutes."]}}